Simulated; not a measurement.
{"formula": "TbNiSb", "space_group": "F-43m", "property": "surface energy and band edges", "of": {"face": "(1 0 0)", "terminations": ["Ni, with TbSb at 1.58 Å beneath it as cut", "TbSb, with Ni at 1.58 Å beneath it as cut"]}, "method": {"name": "r²SCAN on a slab, with HSE06 for the band edges that are marked so", "program": "our DFT code", "known_error": "In our tests on ten faces, ionisation energies were on average 0.4 eV off in HSE06 and 0.8 in r²SCAN, and up to 1.1 and 1.7 too low (MgO), and seven faces' affinities 0.3 and 0.4 eV off on average, and up to 0.9 and 1.2; the surface energy is untested."}, "notes": ["The slab has no spin, so any moment that Ni would take up at the face is left out.", "The band edges given are the crystal's own.", "The surface stress is rough: in our test on one face of a metal, it went from 0.8 to 1.9 N/m with the mesh and the thickness.", "The cut breaks 10.0 Ni–Sb (2.74 Å), 10.0 Tb–Ni (2.74 Å) and 10.0 Tb–Sb (3.17 Å) bonds per nm², for the two new faces together.", "The slab's two sides differ, so its energy and stress are their means, and any pair of numbers is in the order of the terminations.", "The band edges leave out the 4f levels of Tb, which may really lie in the gap and set the ionisation energy or the affinity.", "The slab is bare and stoichiometric. A learned potential (PET-OMat) chose its cut and starting positions, from which r²SCAN relaxed it, with its middle held. A reconstruction may have been missed.", "The values leave out spin–orbit coupling.", "The remaining notes are on the crystal's structure and ground state.", "Tb is calculated as trivalent, with its 4f electrons held in the core, so their moment and levels are left out. Its PAW file is pslibrary's, regenerated with an added f projector that was set by agreement with VASP.", "The ground state's values with spin–orbit coupling are our DFT code's without it, plus the changes that VASP finds in r²SCAN, since our DFT code can't add it with our PAW files that hold 4f electrons in the core."], "caution": "Some of these results are doubtful; see the notes after them.", "structure": {"cell": {"a": 6.333}, "sites": [["Tb", "4a", 0, 0, 0], ["Ni", "4c", 0.25, 0.25, 0.25], ["Sb", "4b", 0.5, 0.5, 0.5]], "relaxed_in": "r²SCAN", "starting_structure": "a measured one from the Crystallography Open Database", "slab": {"atoms": 21, "thickness_A": 22.2, "surface_cell": {"a": 4.48, "b": 4.48, "gamma": 90.0}}}, "values": {"mean_surface_energy_J_per_m2": 1.32, "ionisation_energy_eV": [3.88, 3.48], "electron_affinity_eV": [3.45, 3.04], "ionisation_energy_hse06_eV": [3.88, 3.49], "electron_affinity_hse06_eV": [3.41, 3.02], "work_function_eV": [3.47, 3.07], "mean_tensile_surface_stress_averaged_over_directions_N_per_m": 0.1, "outer_atoms_move_out_from_slab_middle_A": [{"Ni": -0.4}, {"Tb": -0.02, "Sb": 0.0}]}, "ground_state": {"method": "r²SCAN", "program": "our DFT code", "energy_above_hull_meV_per_atom": 0, "magnetic_order_without_4f_moments": "none"}, "notes_on_the_results": {"notes": ["The slab has next to no gap, because its faces have states of their own or charge passes between them. Moments or a larger reconstruction could open a gap and lower the energy.", "HSE06 was run on a mesh that is coarse for a slab with no gap, so its band edges are less sure.", "Another cut of this face gives 1.3 J/m².", "The remaining notes are on the crystal's structure and ground state.", "Learned potentials relaxed some other structures of this formula and put them higher, and DFT didn't calculate them, so one may still be lower.", "Without spin–orbit coupling, a narrow gap in r²SCAN of a compound of Sb, Te, Hg or Tl can be too wide as well as too narrow."]}, "run_times": {"this_property": ["The learned potential PET-OMat, first guess at the structure, which DFT may not use (3 atoms): 10 s on 4 vCPUs (AMD EPYC).", "The learned potential PET-OMat, screening and relaxations of candidate slabs, 3 runs (at most 128 atoms): from 21 s (1 face) to 61 s (8 faces) on 16 vCPUs (Intel Xeon), summing to 1.8 min.", "Our DFT code, r²SCAN relaxation in a fixed cell, 10 runs (cell with vacuum): from 13 s (15 atoms, 25 k-points, 5 steps) to 49 s (42 atoms, 36 k-points, 2 steps) on 16 vCPUs (AMD EPYC), summing to 4.8 min.", "Our DFT code, r²SCAN relaxation in a fixed cell (12 atoms, 25 k-points, cell with vacuum, 4 steps): 22 s on 4 vCPUs (Intel Xeon).", "Our DFT code, r²SCAN single point, 14 runs: from 11 s (3 atoms, 490 k-points) to 1.7 min (6 atoms, 1,701 k-points) on 4 vCPUs (Intel Xeon), summing to 11 min.", "Our DFT code, r²SCAN single point, 8 runs (cell with vacuum): from 30 s (18 atoms, 169 k-points) to 85 s (42 atoms, 81 k-points) on 16 vCPUs, summing to 6.7 min.", "Our DFT code, r²SCAN single point with band energies, 3 runs (cell with vacuum): from 57 s (30 atoms, 35 k-points, bands at 26 k-points) to 1.7 min (42 atoms, 81 k-points, bands at 16 k-points) on 16 vCPUs (AMD EPYC), summing to 3.7 min.", "Our DFT code, r²SCAN single point with band energies, 2 runs (3 atoms, bands at 1 k-point): 5 s (6×6×6 k-mesh) and 5 s (7×7×7 k-mesh) on 4 vCPUs (Intel Xeon).", "Our DFT code, HSE06 single point with band energies (3 atoms, 6×6×6 k-mesh, bands at 1 k-point): 18 s on 16 vCPUs (AMD EPYC).", "Our DFT code, HSE06 single point, 4 runs (cell with vacuum): from 3.0 min (12 atoms, 25 k-points) to 88 min (30 atoms, 16 k-points) on 16 vCPUs, summing to 1.8 h.", "Together these used 35 vCPU-hours.", "These runs were for 4 cuts of its faces together."]}}